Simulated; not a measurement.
{"formula": "C6H18F4GeP2", "space_group": "P2_1/c", "property": "effective masses", "method": {"name": "r²SCAN+rVV10 without spin–orbit coupling or phonons, as the bare bands' conductivity masses, averaged over each edge's carriers at 300 K", "program": "The DFT code and BoltzTraP2 26.3.1"}, "notes": ["A carrier's mass is the harmonic mean over directions.", "The distance to the next band is the least at one k-point, among the states within 0.1 eV of the edge.", "Coordinates of k are in the reciprocal axes of the conventional cell.", "The remaining notes are on the crystal's structure and ground state.", "In a crystal of molecules, the gap in r²SCAN+rVV10 was typically 35 to 45% narrower than by G₀W₀ in our tests."], "caution": "Some of these results are doubtful; see the notes after them.", "structure": {"cell": {"a": 5.997, "b": 9.901, "c": 11.153, "beta": 120.93}, "sites": [["Ge", "2a", 0, 0, 0], ["C", "4e", 0.1315, 0.1772, 0.6441], ["C", "4e", 0.2481, 0.6726, 0.3254], ["C", "4e", 0.3018, 0.1051, 0.345], ["P", "4e", 0.0485, 0.1556, 0.1723], ["H", "4e", 0.017, 0.6424, 0.9596], ["H", "4e", 0.1441, 0.1115, 0.7257], ["H", "4e", 0.2208, 0.7463, 0.2459], ["H", "4e", 0.3103, 0.575, 0.3076], ["H", "4e", 0.3198, 0.1791, 0.6516], ["H", "4e", 0.2751, -0.0007, 0.3618], ["H", "4e", 0.2933, 0.1697, 0.4217], ["H", "4e", 0.4007, 0.7044, 0.4292], ["H", "4e", 0.4892, 0.1161, 0.3521], ["F", "4e", 0.1515, 0.118, 0.9353], ["F", "4e", 0.3166, 0.5766, 0.6214]], "relaxed_in": "r²SCAN+rVV10", "starting_structure": "a measured one from the Crystallography Open Database"}, "values": {"electron_mass_mₑ": 2.0, "electron_masses_by_direction_mₑ": {"at 2° from c": 1.4, "at 2° from the normal to the bc plane": 2.1, "along b": 3.1}, "electron_density_of_states_mass_mₑ": 4.4, "effective_density_of_conduction_states_at_300_K_per_cm3": 2.3e+20, "conduction_bottom_at": "near k = (0.11, 0.39, −0.56)", "distance_to_the_next_conduction_band_eV": 0.0, "hole_mass_mₑ": 5.6, "hole_masses_by_direction_mₑ": {"at 4° from c": 3.8, "along b": 5.2, "at 4° from the normal to the bc plane": 12}, "hole_density_of_states_mass_mₑ": 5.2, "effective_density_of_valence_states_at_300_K_per_cm3": 2.9e+20, "valence_top_at": "Γ", "distance_to_the_next_valence_band_eV": 0.0}, "ground_state": {"method": "r²SCAN+rVV10", "program": "dft", "energy_above_hull_meV_per_atom": 0, "magnetic_order": "none"}, "notes_on_the_results": {"notes": ["The remaining notes are on the crystal's structure and ground state.", "Its volume ends 5% smaller than in the measured structure from which it began. The calculation leaves out thermal and zero-point expansion."], "on_the_method": {"known_error": "We have no test on crystals of molecules or on bands as narrow as its holes', whose masses depend strongly on the functional, and whose real carriers often hop as small polarons."}}, "run_times": {"this_property": ["r²SCAN+rVV10 single point with band energies, 7 runs (62 atoms, 16 k-points): from 5 s (bands at 1 k-point) to 56 s (bands at 320 k-points) on 16 vCPUs, summing to 3.7 min.", "BoltzTraP2, band interpolation and Boltzmann transport (62 atoms, 8 bands, 567 irreducible k-points): 10 s on 4 vCPUs (Intel Xeon).", "Together these used 60 vCPU-minutes."]}}